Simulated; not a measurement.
{"reaction": "Ag(iPr-amd) → Ag + iPr-amd", "what": "Loss of iPr-amd from (N,N'-diisopropylacetamidinato)silver as a radical, in the gas", "ligands": {"iPr-amd": "N,N'-diisopropylacetamidinato"}, "about": "Each species is calculated as one uncharged molecule in vacuum, in its lowest form found, whatever its form in a real solid, liquid or vapour. Molecules are chosen to fill series, and some have never been made.", "series": ["Loss of iPr-amd from M(iPr-amd) as a radical, in the gas", "Loss of X from AgX as a radical, in the gas"], "method": {"program": "The DFT code, in Gaussian basis sets, with all electrons and scalar relativity (X2C).", "structures": "Shapes, conformers and spins were searched with the learned potential OrbMol-v2. The lowest few of each spin were then relaxed in PBE0-D3(BJ), which also gave the harmonic vibrations. That used x2c-TZVPPall on C and H, and the energies' basis on other atoms.", "energies": "Single points on those structures, each with a search for lower electronic states, in x2c-TZVPPall (quadruple zeta from K on) with added diffuse functions, and with no counterpoise correction. Open shells are unrestricted, and so is a singlet where that lowers it. Each species has the spin that is lowest in ωB97M-V, which is the main method. ωB97M(2) is a double hybrid. Its second-order term can fail badly for a partly filled d shell, above all in the first row.", "CCSD(T)": "On restricted Hartree–Fock orbitals, in x2c-TZVPPall, plus MP2's change on going to x2c-QZVPPall with added diffuse functions. Hf to Hg instead have cc-pwCVTZ-PP and cc-pwCVQZ-PP, with core potentials. The valence is correlated, with any shells just under it, and the rest is frozen. It isn't extrapolated to a complete basis.", "thermal_terms": "An ideal gas at 1 bar, of rigid rotors with PBE0-D3(BJ)'s unscaled harmonic vibrations. The entropy of modes under about 100 cm⁻¹ is damped by Grimme's formula. Only one conformer counts, so entropies and free energies of floppy molecules are rough. All the methods share these terms, and the spin–orbit shift.", "charges_and_bond_orders": "Intrinsic charges and spin populations come from the DFT code's own form of intrinsic atomic orbitals, and bond orders are Wiberg–Mayer indices in similar orbitals.", "spin_orbit_coupling": "Its shift is that of self-consistent two-component PBE0, in a triple-zeta basis with spin–orbit core potentials on heavy atoms. A light degenerate radical has its first-order lowering instead, and a free F, Cl or Br atom has its hydride's shift plus that lowering (an atom's from the DFT code's built-in PBE atom)."}, "check_against_measurements": "This reaction counts as unchecked, as the check had too few cases like it. On 30 measured transition metals' bond enthalpies (nearly all to F, Cl or methyl, and none of them to Zr or Hf), ωB97M-V is off by a mean of 18 kJ/mol (4.8%), and passes the marks that were set beforehand.", "check_of_the_search": "Of 139 random reactions that were searched again, with 2.5 times the effort and other random starts, 0 of 263 species and 2 of 32 saddles came out over 4 kJ/mol lower. The largest fall in a barrier was 41 kJ/mol (13%). The reaction enthalpies moved by a mean of 0.1 kJ/mol (0.04%). That leaves out 1 whose repeat hadn't ended.", "products_less_reactants": {"enthalpy_at_298_K_kJ_per_mol": {"ωB97M-V": 208.4, "PBE0-D3(BJ)": 183.1, "r²SCAN-D4": 186.4, "ωB97M(2)": 208.5, "CCSD(T)": 206.7}, "agreement": "The 5 values agree on its sign. They span 25 kJ/mol, or 12% of ωB97M-V's.", "its_parts_kJ_per_mol": {"ωB97M-V electronic energy": 210.9, "spin–orbit shift": 0.7, "PBE0-D3(BJ) zero-point energy": -4.5, "heating to 298 K": 1.3}, "PBE0-D3(BJ)_entropy_at_298_K_J_per_mol_K": 139, "ωB97M-V_Gibbs_energy_at_1_bar_kJ_per_mol": {"298 K": 167, "500 K": 137, "700 K": 108}, "D3(BJ)_dispersion's_part_of_PBE0's_value_kJ_per_mol": 13.6}, "the_broken_bond_in_PBE0-D3(BJ)": {"ligand": "iPr-amd", "binds": "by 2 of its 2 possible donor atoms", "distances_Å": {"Ag–N": [2.246, 2.257]}, "sum_of_those_bonds'_orders": 0.66, "ligand's_intrinsic_charge_e": -0.6, "ligand's_Bader_charge_e": -0.54, "electronic_energy_to_part_the_unrelaxed_fragments_kJ_per_mol": 214, "their_relaxation_afterwards_kJ_per_mol": {"the rest": 0, "the ligand": -30}}, "ceilings_on_the_rate": {"method": "A rough ceiling, as no path was searched: the equilibrium constant, times the rate at which the two products would rejoin if every collision of hard spheres 5 Å across did so, and at most kT/h. A barrier to rejoining, a change of spin or the need to line up makes the real rate lower, perhaps by powers of ten. It's the forward rate alone, in the high-pressure limit, so a small molecule at a reactor's pressure can be far slower, and a surface far faster. The rates aren't checked against measurements, and an error of 10 kJ/mol changes one 8-fold at 300 °C. The methods share their entropies, whose error can be tenfold too, and isn't in the spread.", "200 °C": {"log10_of_the_rate_per_s": {"ωB97M-V": -5.9, "PBE0-D3(BJ)": -3.1, "r²SCAN-D4": -3.5, "ωB97M(2)": -5.9, "CCSD(T)": -5.7}, "spread_across_methods_in_powers_of_ten": 2.8, "in_ωB97M-V": {"set_by": "the products' parting", "ΔH_kJ_per_mol": 208, "log10_of_the_prefactor_of_exp(−ΔH/RT)_per_s": 17.1}}, "300 °C": {"log10_of_the_rate_per_s": {"ωB97M-V": -1.9, "PBE0-D3(BJ)": 0.4, "r²SCAN-D4": 0.1, "ωB97M(2)": -1.9, "CCSD(T)": -1.7}, "spread_across_methods_in_powers_of_ten": 2.3, "in_ωB97M-V": {"set_by": "the products' parting", "ΔH_kJ_per_mol": 208, "log10_of_the_prefactor_of_exp(−ΔH/RT)_per_s": 17.1}}, "400 °C": {"log10_of_the_rate_per_s": {"ωB97M-V": 1.0, "PBE0-D3(BJ)": 2.9, "r²SCAN-D4": 2.7, "ωB97M(2)": 0.9, "CCSD(T)": 1.1}, "spread_across_methods_in_powers_of_ten": 2.0, "in_ωB97M-V": {"set_by": "the products' parting", "ΔH_kJ_per_mol": 208, "log10_of_the_prefactor_of_exp(−ΔH/RT)_per_s": 17.1}}}, "species": [{"species": "Ag(iPr-amd)", "name": "(N,N'-diisopropylacetamidinato)silver", "formula": "C8H17AgN2", "spin": "singlet", "spins_tried": ["singlet", "triplet"], "starts_relaxed": {"by the learned potential": 38, "by DFT, until clearly higher": 5}, "in_PBE0-D3(BJ)": {"bonds_to_the_centre": [{"ligand": "iPr-amd", "count": 1, "binds": "by 2 of its 2 possible donor atoms", "distances_Å": {"Ag–N": [2.246, 2.257]}, "sum_of_those_bonds'_orders": 0.66, "ligand's_intrinsic_charge_e": -0.6}], "angles_degrees": {"N–Ag–N": [60]}, "centre's_charge_e": {"intrinsic": 0.6, "Bader": 0.54}, "dipole_moment_D": 0.96, "highest_filled_level_eV": -5.18, "orbital_gap_eV": 3.24, "zero_point_energy_kJ_per_mol": 637.3, "entropy_at_298_K_J_per_mol_K": 501, "strongest_harmonic_infrared_bands_[cm⁻¹,km/mol]": [[1350, 82], [1464, 112], [1562, 804], [3037, 118], [3115, 138]], "atoms_Å": "Ag 0.000 0.000 0.000; C 0.878 3.707 0.113; C 2.065 2.829 -0.248; C 3.085 2.811 0.885; N 1.584 1.509 -0.555; C 2.237 0.617 -1.278; C 3.514 0.936 -2.008; N 1.711 -0.595 -1.328; C 2.205 -1.649 -2.171; C 1.988 -2.983 -1.475; C 1.521 -1.638 -3.534; H 0.159 3.736 -0.707; H 0.371 3.303 0.994; H 1.194 4.728 0.338; H 2.541 3.283 -1.131; H 3.956 2.208 0.619; H 2.635 2.370 1.779; H 3.428 3.819 1.132; H 3.431 0.663 -3.061; H 4.339 0.357 -1.587; H 3.771 1.990 -1.944; H 3.287 -1.538 -2.332; H 2.348 -3.814 -2.085; H 0.920 -3.134 -1.288; H 2.503 -3.004 -0.514; H 1.888 -2.444 -4.174; H 1.684 -0.689 -4.048; H 0.443 -1.764 -3.405"}}, {"species": "Ag", "name": "silver atom", "formula": "Ag", "spin": "doublet", "⟨S²⟩_in_ωB97M-V": 0.75, "in_PBE0-D3(BJ)": {"centre's_intrinsic_spin_population": 1.0, "dipole_moment_D": 0.0, "highest_filled_level_eV": -5.29, "orbital_gap_eV": 2.48, "zero_point_energy_kJ_per_mol": 0.0, "entropy_at_298_K_J_per_mol_K": 173, "atoms_Å": "Ag 0.000 0.000 0.000"}}, {"species": "iPr-amd", "name": "the neutral radical of the N,N'-diisopropylacetamidinato ligand", "formula": "C8H17N2", "smiles": "CC([N]C(C)C)=NC(C)C", "spin": "doublet", "⟨S²⟩_in_ωB97M-V": 0.785}], "run_times": ["search over shapes, conformers and spins, with the learned potential OrbMol-v2, 2 runs (27 to 28 atoms): 97 to 188 s each on 4 vCPUs (AMD EPYC).", "PBE0-D3(BJ) relaxations and vibrations, in the DFT code (28 atoms): 778 s on 16 vCPUs (AMD EPYC).", "single points in four functionals, with PBE0's charges and bond orders, in the DFT code (28 atoms): 259 s on 16 vCPUs (AMD EPYC).", "PBE0-D3(BJ) relaxations and vibrations, in the DFT code (1 atoms): 11 s on 4 vCPUs (AMD EPYC).", "single points in four functionals, with PBE0's charges and bond orders, in the DFT code (1 atoms): 19 s on 4 vCPUs (AMD EPYC).", "PBE0-D3(BJ) relaxations and vibrations, in the DFT code (27 atoms): 157 s on 8 vCPUs (AMD EPYC).", "single points in four functionals, with PBE0's charges and bond orders, in the DFT code (27 atoms): 99 s on 8 vCPUs (AMD EPYC).", "PBE0 single points without and with spin–orbit coupling, in the DFT code, 2 runs (27 to 28 atoms): 53 to 185 s each on 8 vCPUs (AMD EPYC).", "CCSD(T) in a triple-zeta basis, and MP2 in a quadruple-zeta one, in the DFT code, 2 runs (27 to 28 atoms): 52 to 72 s each on one H200.", "PBE0 single points without and with spin–orbit coupling, in the DFT code (1 atoms): 4 s on 4 vCPUs (AMD EPYC).", "CCSD(T) in a triple-zeta basis, and MP2 in a quadruple-zeta one, in the DFT code (1 atoms): 6 s on 4 vCPUs (AMD EPYC).", "PBE0-D3(BJ) single points of the two unrelaxed fragments, in the DFT code (27 atoms): 20 s on 8 vCPUs (AMD EPYC)."]}